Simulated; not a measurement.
{"formula": "NbAsO4", "space_group": "Pna2_1", "property": "electric field gradients and quadrupole couplings", "method": {"name": "r²SCAN", "program": "dft", "known_error": "In our tests on 74 crystals, 83 quadrupole couplings of various elements lay typically 10% from the measured ones, and within 25% four times in five, though small ones can be far off."}, "notes": ["The gradients are for atoms at rest. Vzz is the tensor's principal value of largest size. A coupling is the size of eQVzz/h, for the isotope's tabulated quadrupole moment Q (Stone, IAEA, INDC(NDS)-0833, 2021). A site's number counts its element's sites in the structure's order.", "The remaining notes are on the crystal's structure and ground state.", "In a wide-gap oxide of Ti, V, Nb, Ta, Mo or W, the gap in r²SCAN is typically 0 to 15% below the measured edge of absorption, by our tests."], "caution": "Some of these results are doubtful; see the notes after them.", "values": {"sites": {"Nb": {"Vzz_1e21_V_per_m2": 15.7, "asymmetry": 0.26, "isotope": "93Nb", "quadrupole_coupling_size_MHz": 121, "highest_NQR_line_MHz": 20.1}, "As": {"Vzz_1e21_V_per_m2": -25.5, "asymmetry": 0.12, "Vzz_axis": "at 45° to its shortest bond (to O)", "isotope": "75As", "quadrupole_coupling_size_MHz": 191, "highest_NQR_line_MHz": 95.9}, "O1": {"Vzz_1e21_V_per_m2": -2.62, "asymmetry": 0.69, "isotope": "17O", "quadrupole_coupling_size_MHz": 1.62, "highest_NQR_line_MHz": 0.451}, "O2": {"Vzz_1e21_V_per_m2": -2.18, "asymmetry": 0.78, "isotope": "17O", "quadrupole_coupling_size_MHz": 1.35, "highest_NQR_line_MHz": 0.37}, "O3": {"Vzz_1e21_V_per_m2": -11.2, "asymmetry": 0.88, "isotope": "17O", "quadrupole_coupling_size_MHz": 6.95, "highest_NQR_line_MHz": 1.87}, "O4": {"Vzz_1e21_V_per_m2": 9.46, "asymmetry": 0.15, "isotope": "17O", "quadrupole_coupling_size_MHz": 5.86, "highest_NQR_line_MHz": 1.75}}}, "structure": {"cell": {"a": 5.477, "b": 4.931, "c": 11.917}, "sites": [["Nb", "4a", 0.1024, 0.0183, 0], ["As", "4a", 0.0766, 0.4097, 0.2519], ["O", "4a", 0.0895, 0.708, 0.4363], ["O", "4a", 0.1422, 0.2236, 0.5329], ["O", "4a", 0.1388, 0.8235, 0.8294], ["O", "4a", 0.1524, 0.1652, 0.1487]], "relaxed_in": "r²SCAN", "starting_structure": "a calculated one from the Materials Project"}, "ground_state": {"method": "r²SCAN", "program": "dft", "energy_above_hull_meV_per_atom": 32, "magnetic_order": "none"}, "notes_on_the_results": {"notes": ["Among the atoms of As, Vzz lies along 4 different directions.", "By Löwdin's projections, As's p orbital along the axis of Vzz holds 0.89 electrons, and the two across it 0.55 each on average. These counts move charge from anions to cations, so they compare only between sites with like neighbours, and to about 0.03 electron. In our tests such counts followed large changes of a gradient, but not always those of about 10%.", "Where the asymmetry is near 1, Vzz's sign and axis say little.", "The remaining notes are on the crystal's structure and ground state.", "Another structure of this formula, one built by analogy with a form of BiNbO₄, in space group P-1, lies 13 meV per atom below the crystal."]}, "run_times": {"this_property": ["r²SCAN single point with electric field gradients (24 atoms, 120 k-points): 89 s on 4 vCPUs (Intel Xeon).", "r²SCAN single point (24 atoms, 120 k-points): 99 s on 4 vCPUs (Intel Xeon).", "Together these used 13 vCPU-minutes."]}}